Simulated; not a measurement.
{"formula": "KAgPuBr6", "space_group": "P-31c", "property": "effective masses", "method": {"name": "r²SCAN+rVV10 without spin–orbit coupling or phonons, as the bare bands' conductivity masses, averaged over each edge's carriers at 300 K", "program": "The DFT code and BoltzTraP2 26.3.1"}, "notes": ["A carrier's mass is the harmonic mean over directions.", "The distance to the next band is the least at one k-point, among the states within 0.1 eV of the edge.", "The masses are averaged over magnetic domains.", "The moments are held in their order, which a real crystal may have lost at 300 K. Another order, even of nearly the same energy, can halve or double a heavy mass.", "Values are capped at 50 mₑ. A heavier mass is only rough, and the interpolation's noise can make it far too light.", "In reality an actinide's 5f bands are much changed by spin–orbit coupling and by correlation, which are left out, so the figures for any edge that is made of them are only a rough guide.", "Coordinates of k are in the reciprocal axes of the conventional cell.", "The remaining notes are on the crystal's structure and ground state.", "A partly filled 5f shell has several states in r²SCAN, and a calculation can end in one that is up to 0.1 eV per atom above the lowest, with another gap and another ranking of the magnetic orders.", "r²SCAN puts the filled 5f levels of plutonium too high and the empty ones too low, so the real gap may be much wider than r²SCAN's, as it was by 1.5 to 2 eV in our tests of three dioxides.", "The ground state's two gaps alone don't show whether spin–orbit coupling has inverted the bands.", "r²SCAN+rVV10 can choose the wrong magnetic order, or give one to a crystal that really has none."], "caution": "Some of these results are doubtful; see the notes after them.", "structure": {"cell": {"a": 7.201, "c": 13.796}, "sites": [["K", "2b", 0, 0, 0], ["Ag", "2c", "1/3", "2/3", 0.25], ["Pu", "2d", "2/3", "1/3", 0.25], ["Br", "12i", 0.0088, 0.369, 0.6326]], "relaxed_in": "r²SCAN+rVV10", "starting_structure": "a calculated one from the Alexandria database"}, "values": {"electron_mass_mₑ": 24, "electron_masses_by_direction_mₑ": {"in the ab plane": 16, "along c": "over 50"}, "electron_density_of_states_mass_mₑ": 13, "effective_density_of_conduction_states_at_300_K_per_cm3": 1.2e+21, "conduction_bottom_at": "near k = (0.44, −0.22, 0.16)", "distance_to_the_next_conduction_band_of_its_spin_eV": 0.22, "hole_mass_mₑ": 9.1, "hole_masses_by_direction_mₑ": {"in the ab plane": 6.1, "along c": "over 50"}, "hole_density_of_states_mass_mₑ": 6.6, "effective_density_of_valence_states_at_300_K_per_cm3": 4.3e+20, "valence_top_at": "A", "distance_to_the_next_valence_band_of_its_spin_eV": 0.01}, "ground_state": {"method": "r²SCAN+rVV10", "program": "dft", "energy_above_hull_meV_per_atom": 32, "magnetic_order": "antiferromagnetic", "kind_of_order_is_decided_in_this_method": false}, "notes_on_the_results": {"notes": ["Electrons, whose edge lies at a point near k = (0.44, −0.22, 0.16): 16.0 mₑ in the ab plane and 3300 along c, with a harmonic mean of 23.9. Their density-of-states mass, with all bands and valleys, is 13.5 mₑ. At the edge's own wavevector, the next band of its spin lies 0.32 eV higher. Among the states within 0.1 eV of the edge, that vertical distance falls to about 0.22 eV.", "Holes, whose edge lies at A: 6.06 mₑ in the ab plane and over 990 along c, with a harmonic mean of 9.06. Their density-of-states mass, with all bands and valleys, is 6.61 mₑ. At the edge's own wavevector, the next band of its spin lies 0.04 eV lower. Among the states within 0.1 eV of the edge, that vertical distance falls to about 0.01 eV.", "HSE06 puts the conduction bottom at M, so the electrons' masses may differ from these.", "The gap of these bands, 0.41 eV, is well under HSE06's, 1.41, so their edges may be other states than the real ones, or have other shapes.", "The remaining notes are on the crystal's structure and ground state.", "The ground state's moments on plutonium are the spins alone, without the orbital moments that spin–orbit coupling brings. The real moments on plutonium, and their order, may be quite different, or they may vanish.", "The magnetic order is undecided, since the lowest states are too close to rank with confidence.", "A distortion to a lower symmetry strains the crystal by up to 1.1% and shifts atoms by up to 0.05 Å, which is averaged out in the structure that is given."], "on_the_method": {"known_error": "We have no test on magnets or on bands as narrow as its electrons' and holes', whose masses depend strongly on the functional, and whose real carriers often hop as small polarons."}}, "run_times": {"this_property": ["r²SCAN+rVV10 single point with band energies, 5 runs (18 atoms, 80 k-points, spin-polarised): from 2.0 min (bands at 1 k-point) to 14 min (bands at 320 k-points) on 16 vCPUs, summing to 34 min.", "BoltzTraP2, band interpolation and Boltzmann transport (18 atoms, 14 bands, 197 irreducible k-points): 4 s on 4 vCPUs (Intel Xeon).", "Together these used 9.1 vCPU-hours."]}}